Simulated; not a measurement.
{"formula": "TlInCr2O8", "space_group": "C2/m", "property": "orbital make-up of the electronic states", "method": {"name": "r²SCAN, with Löwdin's projections of the states", "program": "our DFT code", "known_error": "In our tests on 61 crystals, our DFT code and VASP agreed within 0.05 eV on a centre and 1 point on a share nine times in ten, but another choice of orbitals often changes a share by 10 to 60% of itself, and typically moves a centre by 0.1 eV, or by 0.3 for an early metal's d and 0.7 for a metal's p."}, "notes": ["Our DFT code projects the states on free atoms' orbitals, made orthogonal by Löwdin's method, and our own script averages over energy, so counts and shares are approximate.", "A shell's centre is the mean energy of the middle 80% of its filled states, over all its element's atoms, and its marks are the means around their 10% and 90% points. Its count includes its share of the bonds, so a formally empty shell has one too.", "What a shell has below the lowest energy that is counted, as in the 2s bands of N, O and F, is left out, so its count can be short.", "Energies are from the valence-band top, and states are counted down to −12 eV, or −17 for Tl 6s and In 5s. A shell may have gaps between its marks, so its centre is a mean and needn't be a level. Weight in a distant band can pull a mark far out, and the centre too.", "The shares of the highest filled and the lowest empty state are means over any states that are degenerate with them. Those within 0.3 eV can differ, since a flatter band nearby can outweigh that state.", "The rest of the states lies in shells that aren't named, such as most elements' outer s, or in no orbital, as between the atoms. Most metals' empty p shells aren't projected on, so their neighbours' counts and shares take in part of that weight.", "These states are calculated without spin–orbit coupling, which would split In 5p and Tl 6p.", "The remaining notes are on the crystal's structure and ground state.", "In a chromate or an alkali metal's vanadate, the gap in r²SCAN can be too wide, as four were by 15 to 23% in our tests."], "structure": {"cell": {"a": 8.807, "b": 5.675, "c": 7.948, "beta": 95.35}, "sites": [["Tl", "2a", 0, 0, 0], ["In", "2c", 0, 0, 0.5], ["Cr", "4i", 0.3793, 0, 0.7101], ["O", "4i", 0.2417, 0, 0.5569], ["O", "4i", 0.3158, 0, 0.8917], ["O", "8j", 0.0148, 0.2586, 0.306]], "relaxed_in": "r²SCAN", "starting_structure": "a calculated one, made by putting other elements into a structure from the Materials Project or the Crystallography Open Database and relaxing it with the learned potential PET-OMat"}, "values": {"filled_shells": {"Tl 6s": {"electrons_per_atom": 1.9, "centre_eV": -1.7, "lower_mark_eV": -4.3, "upper_mark_eV": -0.1}, "Tl 6p": {"electrons_per_atom": 0.4, "centre_eV": -2.64, "lower_mark_eV": -4.1, "upper_mark_eV": -0.9}, "In 5s": {"electrons_per_atom": 0.5, "centre_eV": -5.48, "lower_mark_eV": -5.8, "upper_mark_eV": -2.9}, "In 5p": {"electrons_per_atom": 0.6, "centre_eV": -3.91, "lower_mark_eV": -4.7, "upper_mark_eV": -1.4}, "Cr 3d": {"electrons_per_atom": 3.9, "centre_eV": -3.68, "lower_mark_eV": -4.7, "upper_mark_eV": -2.5}, "O 2p": {"electrons_per_atom": 4.7, "centre_eV": -2.17, "lower_mark_eV": -4.4, "upper_mark_eV": -0.5}}, "shares_within_0.3_eV_of_the_valence_band_top_percent": {"O 2p": 64, "Tl 6s": 28, "Cr 3d": 3, "the rest": 3}, "shares_within_0.3_eV_of_the_conduction_band_bottom_percent": {"Cr 3d": 55, "O 2p": 30, "In 5s": 6, "Tl 6p": 2, "In 5p": 2, "the rest": 5}, "shares_of_the_highest_filled_state_percent": {"O 2p": 56, "Tl 6s": 36, "Cr 3d": 3, "In 5p": 1, "the rest": 4}, "shares_of_the_lowest_empty_state_percent": {"Cr 3d": 56, "O 2p": 26, "In 5s": 6, "Tl 6p": 4, "In 5p": 3, "the rest": 5}}, "ground_state": {"method": "r²SCAN", "program": "our DFT code", "energy_above_hull_meV_per_atom": 0, "magnetic_order": "none"}, "run_times": {"this_property": ["Our DFT code, r²SCAN single point with density of states (12 atoms, 144 k-points, 1,008-point k-mesh for the density of states): 30 s on 16 vCPUs (Intel Xeon)."]}}